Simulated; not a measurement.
{"formula": "Cu2Al2TeS3", "space_group": "C2", "property": "lattice thermal conductivity", "of": {"temperature_K": 300}, "method": {"name": "the phonons' Boltzmann equation with three-phonon, four-phonon and isotope scattering, and wave-like tunnelling between branches, on forces from r²SCAN", "program": "The DFT code, phono3py 4.13 and FourPhonon 1.3, with our own scripts for the force constants", "known_error": "In our test of r²SCAN near 300 K on 44 crystals that are bonded in three dimensions, it lay typically 13% above single crystals' measured values and 50% above polycrystals', and one in ten was off by a factor of 2."}, "notes": ["Te and S are ordered here on sites with like surroundings, over which a real sample may mix them at random. The conductivity is the ordered model's. Scattering by disorder is left out, so the disordered alloy's may be several times lower, above all where it mixes unlike masses.", "The conductivity is a mean over directions, for the perfect lattice as it is at 0 K, whether or not that survives to this temperature.", "The force constants were fitted to the forces in 178 randomly displaced supercells, with Born charges found by perturbation theory with r²SCAN.", "The strongest bonds set the cubic forces' share, which says little of a loosely held atom.", "The carriers' medians are weighted by the heat that each mode carries, and that of the free path needn't be the product of the other two. These medians follow whichever modes still carry the heat, so more scattering can raise them.", "Branches are counted from the lowest at each wavevector.", "The phonons' mesh has 1,210 wavevectors, and a listed mode's share of the heat is that of all its equivalent wavevectors together. The modes nearest Γ also stand for the longer waves that the mesh misses, so their shares, and those of the lowest frequencies, depend on the mesh.", "Tunnelling between branches is in the conductivity, and is left out of the shares of the heat and of the medians.", "The grains' walls are taken to scatter every phonon. The values by axis within one grain have the bulk crystal's tunnelling.", "Wavevectors q are in the reciprocal axes of the conventional cell.", "The values leave out spin–orbit coupling.", "The remaining notes are on the crystal's structure and ground state.", "r²SCAN puts Cu's and Ag's filled d levels too high, so such a compound's gap is typically 0.6 to 1.1 eV too narrow, and can close."], "values": {"conductivity_W_per_m_K": 5.7, "conductivity_by_axis_W_per_m_K": {"a": 6.3, "b": 5.0, "c": 5.9}, "isotopically_pure_conductivity_W_per_m_K": 5.8, "conductivity_in_100_nm_grains_W_per_m_K": 2.3, "conductivity_by_axis_within_one_100_nm_grain_W_per_m_K": {"a": 2.5, "b": 2.1, "c": 2.3}, "frequency_below_which_heat_is_carried_in_100_nm_grains_cm-1": {"50%": 46, "90%": 104}, "percent_of_heat_by_the_lowest_three_branches_in_100_nm_grains": 86, "lattice_thermal_diffusivity_mm2_per_s": 3.2, "isochoric_heat_capacity_MJ_per_m3_K": 1.81, "heat_carriers": {"median_free_path_nm": 170, "median_speed_km_per_s": 2.8, "median_lifetime_ps": 58, "percent_of_heat_capacity_that_carries_half_the_heat": 0.29}, "frequency_below_which_heat_is_carried_cm-1": {"50%": 34, "90%": 60}, "percent_of_heat_by_frequency_cm-1": {"0 to 20": 17, "20 to 30": 20, "30 to 40": 25, "40 to 50": 19, "50 to 60": 9, "60 to 70": 4, "70 to 80": 1, "80 to 90": 1, "over 90": 4}, "percent_of_heat_by_branch": {"1": 43, "2": 32, "3": 20, "4": 0, "5": 1, "6": 0, "7 to 24": 4}, "modes_that_carry_the_most_heat": [{"branch": 1, "at": "q = (0, 0, 1/11)", "equivalent_wavevectors": 2, "frequency_cm-1": 16, "speed_km_per_s": 3.4, "lifetime_ps": 270, "percent_of_heat": 4.2}, {"branch": 3, "at": "q = (0, 1/11, 0)", "equivalent_wavevectors": 2, "frequency_cm-1": 28, "speed_km_per_s": 5.0, "lifetime_ps": 100, "percent_of_heat": 3.3}, {"branch": 1, "at": "q = (1/5, 0, −1/11)", "equivalent_wavevectors": 2, "frequency_cm-1": 16, "speed_km_per_s": 3.0, "lifetime_ps": 240, "percent_of_heat": 3.0}, {"branch": 3, "at": "q = (1/5, 0, 0)", "equivalent_wavevectors": 2, "frequency_cm-1": 31, "speed_km_per_s": 4.8, "lifetime_ps": 92, "percent_of_heat": 2.9}, {"branch": 2, "at": "q = (1/5, 1/11, −1/11)", "equivalent_wavevectors": 4, "frequency_cm-1": 25, "speed_km_per_s": 3.2, "lifetime_ps": 110, "percent_of_heat": 2.6}, {"branch": 1, "at": "q = (1/5, 1/11, 0)", "equivalent_wavevectors": 4, "frequency_cm-1": 18, "speed_km_per_s": 2.2, "lifetime_ps": 220, "percent_of_heat": 2.5}, {"branch": 2, "at": "q = (1/5, 0, 0)", "equivalent_wavevectors": 2, "frequency_cm-1": 21, "speed_km_per_s": 3.2, "lifetime_ps": 170, "percent_of_heat": 2.4}, {"branch": 1, "at": "q = (1/5, 0, 0)", "equivalent_wavevectors": 2, "frequency_cm-1": 19, "speed_km_per_s": 3.0, "lifetime_ps": 180, "percent_of_heat": 2.3}], "heat_capacity_weighted_anharmonic_linewidth_percent_of_frequency": 3.2, "cubic_forces_at_classical_thermal_displacements_percent_of_harmonic": 20, "four_phonon_percent_of_heat_carrying_phonons_scattering": 13, "tunnelling_percent_of_conductivity": 2}, "structure": {"cell": {"a": 12.073, "b": 5.477, "c": 5.485, "beta": 116.09}, "sites": [["Cu", "4c", 0.1373, 0, 0.8612], ["Al", "4c", 0.1321, 0.5441, 0.4006], ["Te", "2a", 0, 0.2658, 0], ["S", "2b", 0, 0.7727, 0.5], ["S", "4c", 0.25, 0.2785, 0.7402]], "relaxed_in": "r²SCAN", "starting_structure": "a calculated one from the Open Quantum Materials Database"}, "ground_state": {"method": "r²SCAN", "program": "dft", "energy_above_hull_meV_per_atom": 46, "magnetic_order": "none"}, "notes_on_the_results": {"notes": ["The conductivity would be 15% higher without four-phonon scattering, and unchanged in the relaxation-time approximation.", "Our own correction for the longest sound waves, which phono3py's mesh samples poorly, gives 19% of the conductivity.", "Tunnelling isn't calculated again for the mean values without four-phonon scattering, with one isotope of each element and in grains, but is held at 0.12 W/(m K).", "By the fitted force constants, the lowest optical mode at Γ is 73 cm⁻¹, with 69% of its kinetic energy on Cu, 14% on Te and 13% on S; and the lowest mode of the waves that double the cell, at q = (1/2, 1/2, 1/2), is 58 cm⁻¹, with 48% of its kinetic energy on Te and 46% on Cu.", "A separate calculation of its harmonic spectrum, by frozen waves, found no imaginary mode at its own wavevectors."]}, "run_times": {"this_property": ["Drawing of randomly displaced supercells: 1 s on 4 vCPUs (AMD EPYC).", "r²SCAN single point, 76 runs: from 8 s (40 atoms, 9 k-points) to 24 s (40 atoms, 24 k-points) on 16 vCPUs, summing to 15 min.", "r²SCAN single point, 106 runs: from 12 s (24 atoms, 9 k-points) to 32 s (40 atoms, 2×2×2 k-mesh) on 4 vCPUs (AMD EPYC), summing to 36 min.", "r²SCAN DFPT permittivity and Born charges with their ground state (8 atoms, 96 k-points, further k-points of its own for the field's response): 50 s on 16 vCPUs (AMD EPYC).", "phono3py and FourPhonon, phonon Boltzmann transport with three-phonon scattering and randomly sampled four-phonon processes, after a fit of force constants to given forces (8 atoms, 1,210 three-phonon q-points): 5.4 min on 16 vCPUs (AMD EPYC).", "Together these used 8.0 vCPU-hours."]}}